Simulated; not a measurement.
{"formula": "Y3In3PaSe8", "space_group": "R-3m", "property": "refractive index and optical absorption", "method": {"name": "r²SCAN+rVV10 by independent particles, moved to HSE06's gap, without excitons, local fields, phonons or spin–orbit coupling", "program": "dft", "known_error": "We have no test on magnets, and in our tests on 54 other crystals with direct gaps over 1.2 eV, it missed the refractive index measured below the gap by 3% on average."}, "notes": ["In a magnet one shift for all transitions is crude, and those within an ion's own shell, which colour many such crystals, are missing. With Pa, spin–orbit coupling could lower the edge by anything from almost nothing to about 1.2 eV, and no value from this spectrum is corrected for that. If p, d or f levels of Pa form a band edge, spin–orbit coupling mixes them, which can brighten a weak or forbidden transition, though not one that parity forbids, and can shrink the spread between polarisations. r²SCAN+rVV10 misplaces the f levels of Pa, so the transitions from or to them are unreliable.", "Spin–orbit coupling, which is left out, splits a partly filled f shell, and may change the gap and this spectrum markedly.", "The onsets share the error of HSE06's gap. We have no test on such magnets, and in our tests on four magnetic dioxides of actinides HSE06 missed the measured gap by 0.3 eV on average.", "The remaining notes are on the crystal's structure and ground state.", "Few compounds of Pa have been made, so a missing competing phase is likelier than usual.", "A partly filled 5f shell has several states in r²SCAN, and a calculation can end in one that is up to 0.1 eV per atom above the lowest, with another gap and another ranking of the magnetic orders.", "r²SCAN puts the filled 5f levels of protactinium too high and the empty ones too low, so the real gap may be much wider than r²SCAN's.", "With spin–orbit coupling a gap in r²SCAN+rVV10 is usually too narrow, so it needn't be nearer the real one than the gap without.", "r²SCAN+rVV10 can choose the wrong magnetic order, or give one to a crystal that really has none."], "caution": "Some of these results are doubtful; see the notes after them.", "structure": {"cell": {"a": 8.239, "c": 22.971}, "sites": [["Y", "9d", 0.5, 0, 0.5], ["In", "9e", 0.5, 0, 0], ["Pa", "3b", 0, 0, 0.5], ["Se", "6c", 0, 0, 0.2362], ["Se", "18h", 0.1664, 0.8336, 0.57]], "relaxed_in": "r²SCAN+rVV10", "starting_structure": "a calculated one from the Alexandria database"}, "values": {"refractive_index_at_long_wavelengths": 2.68, "electronic_permittivity": 7.19, "refractive_index_at_589_nm": 2.93, "refractive_index_at_589_nm_by_polarisation": {"across c": 2.88, "along c": 3.03}, "birefringence_at_long_wavelengths": 0.074, "birefringence_at_589_nm": 0.154, "abbe_number": null, "onset_of_direct_absorption_at_1_per_μm_eV": 1.63, "onset_above_band_gap_eV": 0.42, "onset_of_direct_absorption_at_10_per_μm_eV": 3.22, "direct_absorption_at_589_nm_per_μm": 0.86, "efficiency_of_an_ideal_solar_cell_0.5_μm_thick_by_direct_absorption_percent": 16.5}, "ground_state": {"method": "r²SCAN+rVV10", "program": "dft", "energy_above_hull_meV_per_atom": 48, "magnetic_order": "antiferromagnetic", "kind_of_order_is_decided_in_this_method": false}, "notes_on_the_results": {"notes": ["Every transition is moved up by 0.66 eV, which makes the least direct gap 1.41 eV, as in HSE06. The band gap in HSE06 is 1.21 eV, and without phonons nothing is absorbed between the two.", "The transition across r²SCAN+rVV10's least direct gap is forbidden or nearly so: its Kane energy 2|p|²/m is under 0.01 eV. The first transition at that point whose mean Kane energy is 1 eV or more lies 2.23 eV higher.", "Some polarisation reaches 1 per μm at 1.61 eV, and each has done so by 1.88 eV. But they don't all reach it at once until 2.28 eV. By axis, it is first reached at 1.62 eV across c and 1.87 eV along c.", "Up to 8 eV, the mean ε₂, smoothed by 0.1 eV, has a peak of 14 at 4.7 eV.", "Light of 589 nm lies above the direct gap, so the index there is the real part of a complex one, which we haven't tested and which can change fast with the wavelength. The mean index rises by 0.2508 from 656 to 486 nm, for an Abbe number of 7.7, which doesn't count, since the crystal absorbs at or near those wavelengths.", "Sunlight (AM1.5G) offers 39.3 mA/cm² above the band gap of 1.21 eV, of which a film 500 nm thick on a mirror, with no reflection at its front, absorbs 19.9 by direct transitions. With only the radiative loss of a perfect absorber with that gap, a film's efficiency would be 16.5%.", "The order of its spins splits polarisations that the given structure makes alike, so the spread of the onsets is unsure, and the birefringence may owe something to that order.", "The remaining notes are on the crystal's structure and ground state.", "The ground state's moments on protactinium are the spins alone, without the orbital moments that spin–orbit coupling brings. The real moments on protactinium, and their order, may be quite different, or they may vanish.", "The magnetic order is undecided, since the lowest states are too close to rank with confidence. The spins lie 8.2 Å or more apart and hardly couple, so they would be paramagnetic at all but the lowest temperatures.", "The gap depends on the order: in r²SCAN+rVV10 and on the same k-points, another state, with a net moment of 1.0 μB per formula unit, has a gap that is 0.08 eV narrower.", "The ground state's band edges weren't searched for again with spin–orbit coupling, so its gap with that may be too wide."]}, "run_times": {"this_property": ["HSE06 single point with band energies, 2 runs (30 atoms, 9 k-points, bands at 6 k-points, spin-polarised): 20 to 21 min each on 32 vCPUs (Intel Xeon).", "PBEsol+U single point, 2 runs (30 atoms, 3 k-points, spin-polarised): 42 to 87 s each on 4 vCPUs (Intel Xeon).", "PBEsol+U single point (30 atoms, 3 k-points, spin-polarised): 84 s on 16 vCPUs (Intel Xeon).", "PBEsol+U search for the lowest filling of the orbitals (30 atoms, 3 k-points, spin-polarised, light settings): 2.4 min on 4 vCPUs (Intel Xeon).", "r²SCAN+rVV10 single point with independent-particle optics, 2 runs (30 atoms, 64 k-points, spin-polarised): 3.5 min (1 k-point for the optics, 101 empty bands) and 4.9 h (211 empty bands, k·p interpolation between the k-points) on 16 vCPUs (Intel Xeon).", "Together these used 102 vCPU-hours."]}}